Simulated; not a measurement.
{"formula": "LaTi2Al20", "space_group": "Fd-3m", "property": "relaxed structure and ground state", "method": {"name": "vdW-DF3-opt2", "program": "VASP 6.6.1", "in_general": "The crystal is relaxed with density functional theory in VASP, a plane-wave PAW code, using vdW-DF3-opt2, a nonlocal van der Waals functional, with spin. DFT starts from a learned potential's guess (PET-MAD or PET-OMat) where that lies near the starting structure, and from the starting structure too where the guess goes far. A few collinear magnetic orders are tried wherever a moment survives, and the relaxation keeps the starting symmetry unless such an order lowers it. All this is at 0 K, for perfectly ordered crystals, without zero-point energy, spin–orbit coupling or a Hubbard U. VASP gives the energies, forces and stresses, and our own optimiser moves the atoms and the cell, with the stress corrected for the finite cutoff."}, "values": {"volume_Å3_per_atom": 17.28, "density_g_per_cm3": 3.23, "formation_energy_eV_per_atom": -0.26, "band_gap_eV": 0.0, "magnetic_order": "none"}, "structure": {"origin_choice": 2, "cell": {"a": 14.705}, "sites": [["La", "8a", 0.125, 0.125, 0.125], ["Ti", "16d", 0.5, 0.5, 0.5], ["Al", "16c", 0, 0, 0], ["Al", "48f", 0.4865, 0.125, 0.125], ["Al", "96g", 0.059, 0.059, 0.3253]], "relaxed_in": "vdW-DF3-opt2", "starting_structure": "a measured one from the Crystallography Open Database", "before_relaxation": {"space_group": "Fd-3m", "origin_choice": 2, "cell": {"a": 14.771}, "sites": [["La", "8a", 0.125, 0.125, 0.125], ["Ti", "16d", 0.5, 0.5, 0.5], ["Al", "16c", 0, 0, 0], ["Al", "48f", 0.4871, 0.125, 0.125], ["Al", "96g", 0.0591, 0.0591, 0.3256]]}}, "measured": ["Measured at 298 K: a = 14.771 Å (Kangas et al., Journal of Solid State Chemistry, 2012; COD 1562862). The relaxed volume is 1.3% smaller. In the measured cell, the relaxed fractional coordinates put every atom within 0.01 Å of its measured place."], "notes_on_the_results": {"notes": ["Relaxed LaTi₂Al₂₀: space group Fd-3m, 46 atoms in the primitive cell, 17.28 Å³ per atom, 3.23 g/cm³", "Neighbours: La has 16 Al (4 at 3.18 and 12 at 3.25 Å). Ti has 12 Al (6 at 2.61 and 6 at 2.85 Å) [icosahedron]. Al1 has 12 Al at 3.14 Å and 2 La at 3.18 Å. Al2 has 2 Ti at 2.61 Å and 10 Al (2 at 2.74 and 8 at 2.88 Å). Al3 has 10 Al at 2.74 to 3.14 Å, 1 Ti at 2.85 Å and 1 La at 3.25 Å.", "Formation energy: −0.260 eV per atom, from double hcp La (space group P6_3/mmc), ω-Ti (space group P6/mmm; vdW-DF3-opt2 puts this form 12 meV per atom lower than hcp Ti) and fcc Al (space group Fm-3m).", "Magnetism: no moments survive from a start with parallel spins.", "Band gap (vdW-DF3-opt2): none, so it is a metal. The density of states at the Fermi level, averaged over about 0.1 eV, is 0.31 per eV per atom."]}, "run_times": {"this_calculation": ["The learned potential PET-MAD, first guess at the structure, which DFT may not use (46 atoms): 7 s on 4 vCPUs (AMD EPYC).", "VASP, vdW-DF3-opt2 single point, 2 runs (46 atoms): 2.7 min (2×2×2 k-mesh, spin-polarised, light settings) and 8.1 min (4×4×4 k-mesh) on 32 vCPUs (AMD EPYC).", "The learned potential PET-OMat, finite-difference Hessian to precondition DFT's relaxation (46 atoms): 8 s on 4 vCPUs (Intel Xeon).", "VASP, vdW-DF3-opt2 relaxation (46 atoms, 3×3×3 k-mesh, 3 steps): 5.3 min on 32 vCPUs (AMD EPYC).", "VASP, vdW-DF3-opt2 single point with band energies (46 atoms, 4×4×4 k-mesh, bands at 22 k-points): 10 min on 32 vCPUs (Intel Xeon).", "Together these used 14 vCPU-hours."]}}